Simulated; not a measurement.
{"formula": "WSe2", "space_group": "P-6m2", "property": "large polarons", "method": {"name": "r²SCAN+rVV10, by Fröhlich's model and Feynman's solution of it, from the band masses, the Born charges and the vibrations at Γ, with the response to a field in r²SCAN", "program": "dft", "known_error": "In our tests on six simple semiconductors and halides, the electrons' coupling lay within 20% of the value that follows from measurements in five (listed by Devreese, arXiv:cond-mat/0004497) and was half of it in CuCl (whose measured phonon we took from memory), and holes, edges of d or f bands and compounds of Pb, Bi or Po weren't tested."}, "notes": ["Spin–orbit coupling is left out. Where an edge is made of the levels of W or Se, other than s levels, it can change that carrier's mass severalfold, and the other values change with the mass.", "Masses are in electron masses, at the polar phonons' energy from each band edge, and α is the Fröhlich coupling. The model leaves out short-range forces, which can trap a carrier whatever its α.", "Here k is in the reciprocal vectors of the cell that is given.", "The remaining notes are on the crystal's structure and ground state.", "The gap in r²SCAN+rVV10 is typically 20 to 30% too narrow, by our tests.", "With spin–orbit coupling a gap in r²SCAN+rVV10 is usually too narrow, so it needn't be nearer the real one than the gap without."], "caution": "Some of these results are doubtful; see the notes after them.", "structure": {"cell": {"a": 3.303, "c": 26.503}, "sites": [["W", "1a", 0, 0, 0], ["W", "1d", "1/3", "2/3", 0.5], ["W", "2g", 0, 0, 0.2517], ["Se", "2g", 0, 0, 0.4372], ["Se", "2h", "1/3", "2/3", 0.0628], ["Se", "2i", "2/3", "1/3", 0.1889], ["Se", "2i", "2/3", "1/3", 0.3145]], "relaxed_in": "r²SCAN+rVV10", "starting_structure": "a calculated one from the Open Quantum Materials Database"}, "values": {"electron_frohlich_coupling": 0.015, "electron_polaron_binding_meV": 0.42, "electron_polaron_mass_m_e": 0.55, "hole_frohlich_coupling": 0.018, "hole_polaron_binding_meV": 0.54, "hole_polaron_mass_m_e": 0.88, "mean_longitudinal_polar_phonon_meV": 29}, "ground_state": {"method": "r²SCAN+rVV10", "program": "dft", "energy_above_hull_meV_per_atom": 5, "magnetic_order": "none"}, "notes_on_the_results": {"notes": ["ε∞ is 11.56 and ε₀ is 11.7, and 1/ε∞ − 1/ε₀, as a mean over directions, is 0.000888. The longitudinal polar modes that screen most lie between 31 and 38 meV.", "Electrons, at a point near k = (0.18, 0.18, 0): the conductivity mass is 0.55, and α uses ⟨√m⟩² = 0.55. Summed over the polar modes, α is 0.01, and with a mean phonon of 29 meV the length √(ħ/2mω) is 15.4 Å. The polaron is bound by 0.42 meV, and its mass is 0.55.", "Holes, at Γ: the conductivity mass is 0.88, and α uses ⟨√m⟩² = 0.88. Summed over the polar modes, α is 0.02, and with a mean phonon of 29 meV the length √(ħ/2mω) is 12.2 Å. The polaron is bound by 0.54 meV, and its mass is 0.88.", "The lowest vibration at Γ, at 11 cm⁻¹, is too near zero to tell whether the crystal would distort.", "With so narrow a calculated gap, ε∞ and a light band's mass can be far off, and the polarons' values with them.", "The remaining notes are on the crystal's structure and ground state.", "The crystal lies 5 meV per atom above another structure of this formula, a measured one (COD 9012193) in space group P6_3/mmc."]}, "run_times": {"this_property": ["r²SCAN+rVV10 finite-difference Γ-point phonons with their ground state (12 atoms, 64 k-points): 52 s on 16 vCPUs (AMD EPYC).", "r²SCAN DFPT permittivity and Born charges with their ground state (12 atoms, 64 k-points, further k-points of its own for the field's response): 17 s on 16 vCPUs (AMD EPYC).", "r²SCAN+rVV10 single point with band energies (12 atoms, 49 k-points, bands at 99 k-points): 10 s on 16 vCPUs (AMD EPYC).", "r²SCAN+rVV10 single point with band energies, 2 runs (12 atoms, 49 k-points): 9 s (bands at 1 k-point) and 27 s (bands at 42 k-points) on 4 vCPUs.", "Together these used 23 vCPU-minutes."]}}